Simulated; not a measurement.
{"formula": "NdSF", "space_group": "P4/nmm", "property": "point defect", "of": {"defect": "P on S's site"}, "method": {"name": "HSE06 supercell at one k-point, with the atoms held where r²SCAN left them after a search in PBEsol, and corrected for its size", "program": "VASP 6.6.1, with our DFT code for the band gap and the permittivities, and pydefect 0.10.1 for the correction"}, "notes": ["Charges from +3 to −1 were calculated, in a supercell of 48 atoms whose images lie 10.5 Å apart. There, at one mean-value k-point, away from Γ, VASP relaxed 15 defect structures with PBEsol, and then, with r²SCAN, the best at each charge that the defect held. A relaxation stops, often at its first step in the second functional, once it is predicted to gain under 4 meV more in the first or 8 meV in the second, and that gain is counted. One that runs out of steps may have up to 50 meV left. The size correction (after Kumagai and Oba) uses a static permittivity of 13.6 to 15.6 by axis.", "Only the nearest neighbours are listed, so longer bonds may be left out.", "The remaining notes are on the crystal's structure and ground state.", "Nd is calculated as trivalent, with its 4f electrons held in the core, so their moment and levels are left out. Its PAW file is pslibrary's, regenerated with an added f projector that was set by agreement with VASP.", "The gap in r²SCAN is typically 20 to 30% too narrow, by our tests."], "structure": {"origin_choice": 2, "cell": {"a": 3.946, "c": 6.935}, "sites": [["Nd", "2c", 0.25, 0.25, 0.2281], ["S", "2c", 0.25, 0.25, 0.6487], ["F", "2a", 0.75, 0.25, 0]], "relaxed_in": "r²SCAN", "starting_structure": "a measured one from the Crystallography Open Database"}, "values": {"host_band_gap_eV": 2.16, "stable_charges": [3, 1, -1], "transition_levels": [{"charges": "+3/+1", "above_valence_band_eV": 0.87, "below_conduction_band_eV": 1.29}, {"charges": "+1/-1", "above_valence_band_eV": 1.48, "below_conduction_band_eV": 0.68}]}, "ground_state": {"method": "r²SCAN", "program": "our DFT code", "energy_above_hull_meV_per_atom": 0, "magnetic_order_without_4f_moments": "none"}, "notes_on_the_results": {"notes": ["VASP then ran HSE06 on five of the defect's structures and on the perfect cell, with the atoms held. Those are the states that were stable in r²SCAN or might become so, and the hybrid hasn't tested any other charge. The valence-band top is the perfect cell's highest level, moved by r²SCAN's step from its k-point to the true top, and the gap of 2.2 eV is HSE06's by our DFT code. The 4f electrons of Nd are held in the core, so any band edge, level or trapping that they would bring is left out.", "As the Fermi level rises through the gap, the defect's charge goes from +3 to +1, then −1. (+3/+1) lies 0.87 eV above the valence-band top and 1.29 eV below the conduction-band bottom. It takes more than one electron at once (negative U), and there the charge +2 lies 0.26 eV higher. (+1/−1) lies 1.48 eV above the valence-band top and 0.68 eV below the conduction-band bottom. It takes more than one electron at once (negative U), and there the charge 0 lies 0.14 eV higher.", "Counting from the valence-band top, the study from r²SCAN's energies, in the same gap, has (+3/+1) at 0.79 eV; (+1/0) at 1.27 eV; (0/−1) at 1.37 eV.", "At a charge of −1, it has 5 Nd at 2.88 Å, 4 F at 3.19 Å and 4 S at 3.50 Å, where S had 5 Nd at 2.92 Å, 4 F at 3.14 Å and 4 S at 3.47 Å. At a charge of +1, it has 3 S at 2.20 to 3.36 Å, 4 Nd at 2.78 to 3.03 Å and 2 F at 3.25 Å, where S had 5 Nd at 2.92 Å, 4 F at 3.14 Å and 4 S at 3.47 Å (of which 1 Nd is now 3.51 Å away, 1 S is now 3.73 Å away and 2 F are now 3.43 Å away), and lies 0.6 Å off the site. At a charge of +3, it has 4 S at 2.14 to 3.58 Å and 3 Nd at 2.70 to 3.08 Å, where S had 5 Nd at 2.92 Å, 4 F at 3.14 Å and 4 S at 3.47 Å (of which 2 Nd are now 3.90 to 3.96 Å away and 4 F are now 3.54 to 4.17 Å away), and lies 1.2 Å off the site."], "on_the_method": {"known_error": "Only two deep acceptors' levels were checked, which were 0.06 and 0.13 eV deeper than measured."}}, "run_times": {"this_property": ["Our DFT code, r²SCAN single point (6 atoms, 96 k-points): 5 s on 4 vCPUs (Intel Xeon).", "Our DFT code, HSE06 single point with band energies (6 atoms, 108 k-points, bands at 2 k-points): 45 s on 16 vCPUs (Intel Xeon).", "Our DFT code, r²SCAN single point with band energies (6 atoms, 216 k-points, bands at 4 k-points): 6 s on 4 vCPUs (Intel Xeon).", "Our DFT code, r²SCAN DFPT Γ-point phonons, permittivity and Born charges with their ground state (6 atoms, 128 k-points, 128-point k-mesh for the field's response in a reduced basis, 1,008-point k-mesh for the sum of the electric susceptibility): 4.0 min on 4 vCPUs (Intel Xeon).", "pydefect, finite-size charge corrections, 20 runs: 1 to 3 s each on 4 vCPUs, summing to 39 s.", "Its runs, timed or not, include those on the perfect crystal, and the semilocal search for the defect's structures."]}}